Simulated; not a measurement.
{"formula": "Ba3Ti2O7", "space_group": "I4/mmm", "property": "point defect", "of": {"defect": "O vacancy", "site": ["O", "2b", 0, 0, 0.5]}, "method": {"name": "r²SCAN supercell at one k-point, searched from several starting structures in PBEsol, corrected for its size, and set against HSE06's band edges", "program": "VASP 6.6.1, with our DFT code for the band edges and the permittivity, and pydefect 0.10.1 for the correction", "known_error": "Seven anion vacancies' levels were 0.6 eV from measured ones on average; formation energies were 0.5 eV off for Schottky and Frenkel pairs, nearly all in halides, and a like calculation of neutral oxygen vacancies was 0.8 eV off."}, "notes": ["The remaining notes are on the crystal's structure and ground state.", "The gap in r²SCAN is typically 20 to 30% too narrow, by our tests."], "caution": "Some of these results are doubtful; see the notes after them.", "values": {"stable_charges": null, "transition_levels": null, "formation_energy_with_fermi_level_at_valence_band_top_eV": null, "formation_energy_with_fermi_level_in_mid_gap_eV": null}, "structure": {"cell": {"a": 4.004, "c": 21.34}, "sites": [["Ba", "2a", 0, 0, 0], ["Ba", "4e", 0, 0, 0.1833], ["Ti", "4e", 0, 0, 0.405], ["O", "2b", 0, 0, 0.5], ["O", "4e", 0, 0, 0.3142], ["O", "8g", 0, 0.5, 0.0945]], "relaxed_in": "r²SCAN", "starting_structure": "a calculated one from the Alexandria database"}, "ground_state": {"method": "r²SCAN", "program": "our DFT code", "energy_above_hull_meV_per_atom": 7, "magnetic_order": "none"}, "notes_on_the_results": {"notes": ["By its imaginary polar vibration the perfect crystal would distort at 0 K, and these numbers are for the undistorted form.", "Charges from +2 to 0 were calculated, in a supercell of 108 atoms whose images lie 12.0 Å apart. There, at one mean-value k-point, away from Γ, VASP relaxed eight defect structures with PBEsol, and then, with r²SCAN, the best at each charge that the defect held. A relaxation stops, often at its first step in the second functional, once it is predicted to gain under 4 meV more in the first or 8 meV in the second, and that gain is counted. One that runs out of steps may have up to 50 meV left. The size correction (after Kumagai and Oba) uses a static permittivity taken as 30 to over 200 by axis. In our DFT code's perturbation theory with r²SCAN a polar vibration is imaginary, at 166i cm⁻¹, so the crystal has no static permittivity of its own, and that vibration is taken as real and very soft. Of three sites it is on the one that is lowest at a charge of +2, by 0.46 and 0.58 eV in PBEsol. Its other charges were started only there, and on another site its levels may differ.", "In our DFT code's perturbation theory with r²SCAN a polar vibration at Γ is imaginary, at 166i cm⁻¹, so the crystal would distort, unless zero-point motion or heat holds it. The numbers below are for its undistorted form, and may include some of that distortion's gain. Any correction for the cell's size uses a stand-in for its permittivity. So they are printed only as calculated, and, whatever is said below, none counts as a value.", "The band edges are HSE06's, by our DFT code, 3.4 eV apart. Aligned by the mean electrostatic potential, HSE06's valence-band top lies 0.72 eV below r²SCAN's, and its conduction-band bottom 0.38 eV above r²SCAN's, whose gap is 2.29 eV with the supercell's settings. Unless it is said below, a deep level stays put while those edges move, so its depth changes by that edge's shift.", "As the Fermi level rises through the gap, the defect's charge goes from +2 to +1, then 0. (+2/+1) is shallow: no deeper state of its electron was found, and a hydrogen-like model with a calculated band mass of 0.7 free-electron masses binds it by under 0.01 eV. (+1/0) is shallow: no deeper state of its electron was found, and a hydrogen-like model with a calculated band mass of 0.7 free-electron masses binds it by under 0.01 eV. No negative state was found to be stable in the gap.", "At a charge of +2, its 2 nearest Ti (at first 2.03 Å away) move about 0.25 Å outwards.", "Formation energy: −3.48 eV with the Fermi level in mid-gap (−6.87 eV at the valence-band top and −0.10 eV at the conduction-band bottom), under the conditions of growth that favour the defect most, with a chemical potential, counted from the element at 0 K, of −5.41 eV for O, in equilibrium with solid Ba₂TiO₄ from the Materials Project, solid BaTiO₃ from the Materials Project and solid Ti₂O from the Materials Project. Under the conditions that favour it least, it costs 4.31 eV more. Where the energy is below zero, the defect would form until it had moved the Fermi level. These energies put the crystal 7 meV per atom above its competing phases of other formulas, which is within the functional's error, so it is taken as level with them, which narrows the chemical potentials' range or fixes them.", "No run was made at a negative charge, since the search stops where PBEsol shows no level of the defect's own for more electrons, so such a state isn't ruled out.", "Another form of this crystal is 2 meV per atom lower, so this one may be unstable to a distortion that this supercell can't hold."]}, "run_times": {"this_property": ["Our DFT code, r²SCAN single point (12 atoms, 64 k-points): 6 s on 4 vCPUs (AMD EPYC).", "Our DFT code, HSE06 single point with band energies (12 atoms, 64 k-points, bands at 2 k-points): 16 min on 16 vCPUs (AMD EPYC).", "Our DFT code, r²SCAN single point with band energies (12 atoms, 147 k-points, bands at 4 k-points): 8 s on 4 vCPUs (AMD EPYC).", "Our DFT code, r²SCAN DFPT Γ-point phonons, permittivity and Born charges with their ground state (12 atoms, 100 k-points, further k-points of its own for the field's response): 22 s on 16 vCPUs (AMD EPYC).", "pydefect, finite-size charge corrections, 7 runs: 2 to 5 s each on 4 vCPUs, summing to 21 s.", "Its runs, timed or not, include those on the perfect crystal, and any on an element, but not those behind its hull of competing phases."]}}